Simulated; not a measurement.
{"formula": "Na4PaNp3N8", "space_group": "R-3m", "property": "electric field gradients and quadrupole couplings", "method": {"name": "r²SCAN", "program": "dft", "known_error": "In our tests on 74 crystals, none a known magnet or with a U, 83 quadrupole couplings lay typically 10% from the measured ones, but small ones can be far off, and in four salts with nearly degenerate d orbitals Fe's Mössbauer splittings were mostly 1.6 to 3 times too large."}, "notes": ["The gradients are for atoms at rest. Vzz is the tensor's principal value of largest size. A coupling is the size of eQVzz/h, for the isotope's tabulated quadrupole moment Q (Stone, IAEA, INDC(NDS)-0833, 2021). A site's number counts its element's sites in the structure's order.", "Spin–orbit coupling is left out, which can move the gradients at and beside Pa and Np. In our tests it moved some heavy elements' by next to nothing, and Bi's in Bi₂Se₃ by over half.", "The gradients are those of the magnetic state, whose order, uneven filling of the orbitals or slight distortion can give a site a gradient or an asymmetry that the structure's symmetry forbids. Where it makes a site's atoms differ, the largest is given. An NQR line leaves out the hyperfine field of that order, which would split it.", "The remaining notes are on the crystal's structure and ground state.", "Few compounds of Pa have been made, so a missing competing phase is likelier than usual.", "A partly filled 5f shell has several states in r²SCAN, and a calculation can end in one that is up to 0.1 eV per atom above the lowest, with another gap and another ranking of the magnetic orders. In our tests, r²SCAN's volumes for metals with moments on uranium, plutonium or americium ran from 6% too small to 15% too large.", "The ground state's moments on neptunium are the spins alone, without the orbital moments that spin–orbit coupling brings. The real moments on neptunium, and their order, may be quite different, and in many such metals they vanish.", "DFT can miss strong correlation in the 5f bands of protactinium and neptunium, so the real states at the Fermi level may be quite different.", "The ground state's two gaps alone don't show whether spin–orbit coupling has inverted the bands.", "r²SCAN can give a metal moments that are too large, or that the real one lacks, and can choose the wrong order."], "caution": "Some of these results are doubtful; see the notes after them.", "structure": {"cell": {"a": 7.024, "c": 16.831}, "sites": [["Na", "3a", 0, 0, 0], ["Na", "9e", 0.5, 0, 0], ["Pa", "3b", 0, 0, 0.5], ["Np", "9d", 0.5, 0, 0.5], ["N", "6c", 0, 0, 0.2277], ["N", "18h", 0.1647, 0.8353, 0.1055]], "relaxed_in": "r²SCAN", "starting_structure": "a calculated one from the Alexandria database"}, "values": {"sites": {"Na1": {"Vzz_1e21_V_per_m2": -0.72, "asymmetry": 0.0, "Vzz_axis": "along c", "isotope": "23Na", "quadrupole_coupling_size_MHz": 1.8, "highest_NQR_line_MHz": 0.899}, "Na2": {"Vzz_1e21_V_per_m2": -0.62, "asymmetry": 0.18, "Vzz_axis": "at 41° to its shortest bond (to N)", "isotope": "23Na", "quadrupole_coupling_size_MHz": 1.57, "highest_NQR_line_MHz": 0.79}, "Pa": {"Vzz_1e21_V_per_m2": null}, "Np": {"Vzz_1e21_V_per_m2": null}, "N1": {"Vzz_1e21_V_per_m2": 1.21, "asymmetry": 0.0, "isotope": "14N", "quadrupole_coupling_size_MHz": 0.599, "highest_NQR_line_MHz": 0.45}, "N2": {"Vzz_1e21_V_per_m2": 1.56, "asymmetry": 0.77, "isotope": "14N", "quadrupole_coupling_size_MHz": 0.769, "highest_NQR_line_MHz": 0.725}}}, "ground_state": {"method": "r²SCAN", "program": "dft", "energy_above_hull_meV_per_atom": 28, "magnetic_order": "ferromagnetic", "kind_of_order_is_decided_in_this_method": false}, "notes_on_the_results": {"notes": ["In 10²¹ V/m², Vzz comes out as +86.7 (asymmetry 0.00) at Pa and +83.1 (asymmetry 0.06) at Np. That isn't given as a value, since the f shell may be partly filled, and this calculation can't be relied on for which of its orbitals are filled.", "At N1 and N2, a coarser mesh of k-points may change the gradient by up to a quarter, or by 0.04 × 10²¹ V/m² where it is small.", "The remaining notes are on the crystal's structure and ground state.", "The magnetic order is undecided, since the lowest states are too close to rank with confidence.", "The ground state's bands, in r²SCAN, touch or overlap only slightly, and that functional can close a real gap."]}, "run_times": {"this_property": ["r²SCAN single point with electric field gradients, 2 runs (16 atoms, spin-polarised): 55 s (7×7×7 k-mesh) and 2.0 min (9×9×9 k-mesh) on 16 vCPUs (Intel Xeon)."]}}